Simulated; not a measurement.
{"material": "PdTe₂ on AlN(0001)", "family": "contacts to nitride semiconductors", "design": {"semiconductor": "AlN", "face": "(0001)", "contact": "PdTe2"}, "name": "PdTe₂ on AlN(0001)", "semiconductor": "AlN", "semiconductor_face": "(0001)", "contact": "PdTe2", "contact_structure": "relaxed from COD 2004955", "contact_space_group": "P-3m1", "spin": "none, so any magnetic order is left out", "terminating_element": null, "segregated_element": null, "method": "Periodic cells of alternating semiconductor and contact, each with two interfaces and its own orientation of the contact, which takes the strain. The learned potential PET-MAD chose each cell's endings and arrangement. Our DFT code then relaxed all but the semiconductor's middle in r²SCAN (PAW, 480 eV). A barrier joins r²SCAN's Fermi level to the bulk's HSE06 band edges through the electrostatic potential in that middle, with spin–orbit coupling in the valence edge. It is the named face's, and the interface energy is the mean of that face's and the opposite one's. The interface energy is against the bulk semiconductor and the strained contact, whose strain energy is the learned potential's, at the chemical potentials given, which are in the middle of any range that is left free, and against the pure element for any added atoms. That with no reservoir has each cell at the potentials that favour it least, of those that the two crystals allow. A relaxation has settled once its forces are under 0.12 eV/Å and the next step promises under 0.03 eV, or once they are under 0.35 eV/Å and two steps have gained under 0.03 eV.", "check_against_measurements": {"summary": "This method failed its comparison with measurements on such contacts. Against published electron barriers of 13 contacts on GaN and AlN, it was 1.16 eV off (root mean square), though studies of n-type and p-type layers differ by more than that among themselves. Within one study, the difference between two contacts was 1.00 eV off, which is worse than the 0.42 eV of predicting none. AlGaN₂, BN, most compounds and interface energies are unchecked. That comparison came before the search was made to favour stoichiometric faces, and a rerun of most of its cases was still worse than predicting none. The calculated gaps of GaN and AlN are 3.15 and 5.61 eV, against a measured 3.43 (Liu et al., MRS Proceedings) and 6.02 (Physical Review B 82, 075208, 2010). So these values are this method's, and aren't known to be a real contact's.", "properties": {}}, "notes": ["on this polar face the barrier is rough, as the potential's slope in the semiconductor's middle is followed in a straight line to the face", "every interface is clean and at 0 K; the search lets the outer 3 to 4 Å of each crystal mix, which for a reactive metal can take up most or all of the contact, as that may be only 11 Å thick", "the search is short and can miss the lowest arrangement, and the barriers have no image lowering or band bending", "the k-mesh is shifted to leave out the zone's centre, so states at a band's very edge aren't sampled; a negative barrier means that the Fermi level lies in the band, and its size is rough", "VASP supplied the band edges' small steps from the k-mesh to the true extrema, and the spin–orbit shift", "in choosing the cells, any more or less N than a stoichiometric face has was priced at whichever end of the semiconductor's range of chemical potentials favours it least", "the search could add or remove outer atoms, so the element that meets the contact needn't be the one that usually ends this face"], "electron_barrier_eV": 2.21, "hole_barrier_eV": 3.4, "hse06_band_gap_eV": 5.61, "interface_energy_J_per_m2": 1.99, "interface_energy_with_no_reservoir_J_per_m2": 2.04, "values_are": "means over the cells", "cells_without_a_result": 0, "barrier_standard_error_eV": 0.19, "barrier_standard_error_is": "from the 0.27 eV by which such a contact's cells usually scatter", "chemical_potentials_against_the_elements_eV": {"Al": -1.63, "N": -1.63, "Pd": -0.51, "Te": -0.25}, "cells": [{"contact_face": "(0001)", "contact_strains_percent": [0.9, 0.9], "area_angstrom2": 58.5, "formula": "Al63N63Pd11Te20", "electron_barrier_eV": 2.12, "hole_barrier_eV": 3.48, "interface_energy_J_per_m2": 1.89, "rough_electron_barrier_at_the_opposite_face_eV": 3.96, "k_mesh": [4, 4, 1], "largest_force_eV_per_angstrom": 0.018, "relaxation_settled": true, "thickest_mixed_layer_angstrom": 0.0, "contact_atoms": 31, "contact_atoms_over_3.6_angstrom_from_the_semiconductors": 20, "structure_from_the_learned_potential": {"lattice_angstrom": [[-1.553, 8.069, 0.0], [-6.212, -5.38, 0.0], [-2.176, -1.39, 36.471]], "species": ["Te", "Te", "Te", "Te", "Pd", "Pd", "Pd", "Pd", "Te", "Pd", "Te", "Te", "Te", "N", "N", "N", "N", "N", "N", "N", "Al", "Al", "Al", "Al", "Al", "Al", "Al", "N", "N", "N", "N", "N", "N", "N", "Al", "Al", "Al", "Al", "Al", "Al", "Al", "N", "N", "N", "N", "N", "N", "N", "Al", "Al", "Al", "Al", "Al", "Al", "Al", "N", "N", "N", "N", "N", "N", "N", "Al", "Al", "Al", "Al", "Al", "Al", "Al", "N", "N", "N", "N", "N", "N", "N", "Al", "Al", "Al", "Al", "Al", "Al", "Al", "N", "N", "N", "N", "N", "N", "N", "Al", "Al", "Al", "Al", "Al", "Al", "Al", "N", "N", "N", "N", "N", "N", "N", "Al", "Al", "Al", "Al", "Al", "Al", "Al", "N", "N", "N", "N", "N", "N", "N", "Al", "Al", "Al", "Al", "Al", "Al", "Al", "N", "N", "N", "N", "N", "N", "N", "Al", "Al", "Al", "Al", "Al", "Al", "Al", "Te", "Te", "Te", "Pd", "Pd", "Te", "Te", "Te", "Te", "Te", "Pd", "Pd", "Pd", "Pd", "Te", "Te", "Te", "Te"], "cartesian_positions_angstrom": [[-2.305, 6.901, -15.286], [-4.822, -0.103, -15.301], [-5.278, 3.93, -15.288], [-1.551, 2.682, -15.099], [-3.1, -1.805, -13.999], [-7.094, -0.315, -13.873], [-6.028, -4.463, -13.871], [-3.951, 2.062, -13.88], [-6.206, 1.786, -12.502], [-1.555, 2.682, -12.36], [-2.584, 0.286, -12.357], [-3.111, 4.772, -12.355], [-5.176, -2.383, -12.356], [-3.08, 0.007, -10.294], [-3.11, 5.344, -10.293], [-4.685, -2.677, -10.293], [-1.554, 2.686, -10.172], [-6.209, 0.025, -10.123], [-7.744, 2.667, -10.122], [-4.689, 2.674, -10.124], [-4.689, -0.85, -9.684], [-1.495, -0.903, -9.683], [-4.691, 4.428, -9.684], [-1.493, 4.477, -9.654], [-3.136, 1.842, -9.657], [-6.245, -3.643, -9.655], [-6.214, 1.788, -9.588], [-1.572, -0.915, -7.78], [-4.634, -0.906, -7.782], [-4.664, 4.506, -7.781], [-1.572, 4.481, -7.749], [-3.097, 1.775, -7.752], [-6.203, -3.571, -7.75], [-6.212, 1.792, -7.674], [-6.209, -0.007, -7.188], [-4.656, 2.693, -7.187], [-0.006, -0.001, -7.188], [-1.554, 2.688, -7.17], [-3.103, -0.007, -7.161], [-3.112, 5.378, -7.16], [-4.656, -2.686, -7.16], [-4.657, -2.69, -5.266], [-6.208, -0.012, -5.274], [-3.106, -0.004, -5.266], [-4.651, 2.697, -5.274], [-0.011, 0.001, -5.274], [-1.553, 2.688, -5.268], [-3.108, 5.38, -5.266], [-6.214, -3.59, -4.684], [-1.55, 4.482, -4.684], [-4.661, -0.898, -4.678], [-6.212, 1.792, -4.703], [-1.552, -0.897, -4.678], [-3.107, 1.794, -4.684], [-4.659, 4.48, -4.678], [-6.212, -3.586, -2.781], [-1.553, 4.483, -2.781], [-4.659, -0.897, -2.781], [-6.212, 1.793, -2.781], [-1.553, -0.897, -2.781], [-3.106, 1.793, -2.781], [-4.659, 4.483, -2.781], [-4.659, -2.69, -2.193], [-6.212, 0.0, -2.193], [-3.106, 0.0, -2.193], [-4.659, 2.69, -2.193], [0.0, 0.0, -2.193], [-1.553, 2.69, -2.193], [-3.106, 5.38, -2.193], [-4.659, -2.69, -0.294], [-6.212, 0.0, -0.294], [-3.106, 0.0, -0.294], [-4.659, 2.69, -0.294], [0.0, 0.0, -0.294], [-1.553, 2.69, -0.294], [-3.106, 5.38, -0.294], [-6.212, -3.586, 0.294], [-1.553, 4.483, 0.294], [-4.659, -0.897, 0.294], [-6.212, 1.793, 0.294], [-1.553, -0.897, 0.294], [-3.106, 1.793, 0.294], [-4.659, 4.483, 0.294], [-6.212, -3.586, 2.193], [-1.553, 4.483, 2.193], [-4.659, -0.897, 2.193], [-6.212, 1.793, 2.193], [-1.553, -0.897, 2.193], [-3.106, 1.793, 2.193], [-4.659, 4.483, 2.193], [-4.659, -2.69, 2.781], [-6.212, 0.0, 2.781], [-3.106, 0.0, 2.781], [-4.659, 2.69, 2.781], [0.0, 0.0, 2.781], [-1.553, 2.69, 2.781], [-3.106, 5.38, 2.781], [-4.656, -2.685, 4.691], [-6.216, -0.0, 4.694], [-3.111, 0.002, 4.692], [-4.657, 2.689, 4.688], [0.001, -0.002, 4.698], [-1.552, 2.692, 4.69], [-3.103, 5.375, 4.692], [-6.21, -3.581, 5.253], [-1.553, 4.48, 5.272], [-4.665, -0.892, 5.266], [-6.203, 1.791, 5.262], [-1.561, -0.9, 5.252], [-3.104, 1.797, 5.262], [-4.659, 4.481, 5.257], [-1.569, -0.902, 7.163], [-6.205, -3.581, 7.164], [-4.66, 4.48, 7.168], [-3.096, 1.8, 7.177], [-6.194, 1.794, 7.184], [-4.674, -0.885, 7.19], [-1.553, 4.478, 7.205], [-1.557, 8.065, 7.678], [-4.651, -2.686, 7.726], [-3.114, 0.012, 7.732], [-3.118, 5.376, 7.735], [-1.541, 2.675, 7.754], [-4.639, 2.699, 7.754], [-6.224, 0.012, 7.761], [-1.573, 8.048, 9.572], [-4.643, -2.671, 9.645], [-3.13, 0.015, 9.656], [-3.122, 5.383, 9.661], [-4.616, 2.711, 9.693], [-1.504, 2.639, 9.701], [-6.259, 0.034, 9.739], [-1.569, -0.886, 10.154], [-6.138, -3.643, 10.188], [-6.214, 1.869, 10.199], [-4.683, -0.881, 10.21], [-1.601, 4.446, 10.228], [-4.664, 4.508, 10.32], [-3.089, 1.787, 10.33], [-6.517, 3.367, 12.511], [-2.387, 3.801, 12.758], [-1.64, -0.64, 12.83], [-3.354, 1.365, 12.887], [-4.619, 5.221, 12.893], [-4.836, -0.837, 12.866], [-6.826, -1.404, 16.023], [-3.71, 1.326, 15.882], [-7.616, 2.627, 16.039], [-4.524, 5.283, 15.932], [-2.95, 3.528, 17.295], [-6.046, 0.837, 17.311], [-2.189, -0.512, 17.277], [-5.282, -3.205, 17.331], [-2.186, 5.776, 18.637], [-5.295, 3.071, 18.641], [-1.403, 1.752, 18.63], [-4.491, -0.976, 18.631]]}, "structure_relaxed_in_r2scan": {"lattice_angstrom": [[-1.553, 8.069, 0.0], [-6.212, -5.38, 0.0], [-2.168, -1.404, 36.432]], "species": ["Te", "Te", "Te", "Te", "Pd", "Pd", "Pd", "Pd", "Te", "Pd", "Te", "Te", "Te", "N", "N", "N", "N", "N", "N", "N", "Al", "Al", "Al", "Al", "Al", "Al", "Al", "N", "N", "N", "N", "N", "N", "N", "Al", "Al", "Al", "Al", "Al", "Al", "Al", "N", "N", "N", "N", "N", "N", "N", "Al", "Al", "Al", "Al", "Al", "Al", "Al", "N", "N", "N", "N", "N", "N", "N", "Al", "Al", "Al", "Al", "Al", "Al", "Al", "N", "N", "N", "N", "N", "N", "N", "Al", "Al", "Al", "Al", "Al", "Al", "Al", "N", "N", "N", "N", "N", "N", "N", "Al", "Al", "Al", "Al", "Al", "Al", "Al", "N", "N", "N", "N", "N", "N", "N", "Al", "Al", "Al", "Al", "Al", "Al", "Al", "N", "N", "N", "N", "N", "N", "N", "Al", "Al", "Al", "Al", "Al", "Al", "Al", "N", "N", "N", "N", "N", "N", "N", "Al", "Al", "Al", "Al", "Al", "Al", "Al", "Te", "Te", "Te", "Pd", "Pd", "Te", "Te", "Te", "Te", "Te", "Pd", "Pd", "Pd", "Pd", "Te", "Te", "Te", "Te"], "cartesian_positions_angstrom": [[-2.356, 6.94, -15.288], [-4.88, -0.183, -15.306], [-5.238, 3.852, -15.286], [-1.563, 2.677, -15.052], [-3.097, -1.839, -14.009], [-7.144, -0.32, -13.852], [-6.018, -4.441, -13.877], [-3.936, 2.002, -13.879], [-6.208, 1.787, -12.559], [-1.547, 2.676, -12.299], [-2.558, 0.257, -12.35], [-3.152, 4.747, -12.344], [-5.148, -2.365, -12.356], [-3.074, 0.017, -10.279], [-3.112, 5.346, -10.288], [-4.688, -2.671, -10.287], [-1.551, 2.691, -10.146], [-6.209, 0.029, -10.121], [-7.746, 2.675, -10.109], [-4.68, 2.682, -10.109], [-4.686, -0.841, -9.68], [-1.496, -0.899, -9.677], [-4.691, 4.436, -9.675], [-1.496, 4.484, -9.649], [-3.131, 1.843, -9.645], [-6.242, -3.634, -9.645], [-6.211, 1.795, -9.602], [-1.57, -0.914, -7.769], [-4.636, -0.902, -7.773], [-4.666, 4.508, -7.769], [-1.573, 4.485, -7.74], [-3.096, 1.776, -7.736], [-6.2, -3.568, -7.737], [-6.211, 1.793, -7.679], [-6.21, -0.002, -7.189], [-4.657, 2.693, -7.19], [-0.003, -0.0, -7.191], [-1.552, 2.691, -7.168], [-3.102, -0.007, -7.16], [-3.114, 5.38, -7.158], [-4.655, -2.681, -7.158], [-4.656, -2.688, -5.26], [-6.207, -0.01, -5.27], [-3.107, -0.002, -5.26], [-4.652, 2.699, -5.27], [-0.011, 0.002, -5.27], [-1.553, 2.69, -5.263], [-3.107, 5.381, -5.26], [-6.214, -3.589, -4.688], [-1.55, 4.483, -4.688], [-4.66, -0.896, -4.681], [-6.212, 1.794, -4.707], [-1.553, -0.895, -4.682], [-3.107, 1.796, -4.689], [-4.658, 4.482, -4.681], [-6.212, -3.586, -2.781], [-1.553, 4.483, -2.781], [-4.659, -0.897, -2.781], [-6.212, 1.793, -2.781], [-1.553, -0.897, -2.781], [-3.106, 1.793, -2.781], [-4.659, 4.483, -2.781], [-4.659, -2.69, -2.193], [-6.212, 0.0, -2.193], [-3.106, 0.0, -2.193], [-4.659, 2.69, -2.193], [0.0, 0.0, -2.193], [-1.553, 2.69, -2.193], [-3.106, 5.38, -2.193], [-4.659, -2.69, -0.294], [-6.212, 0.0, -0.294], [-3.106, 0.0, -0.294], [-4.659, 2.69, -0.294], [0.0, 0.0, -0.294], [-1.553, 2.69, -0.294], [-3.106, 5.38, -0.294], [-6.212, -3.586, 0.294], [-1.553, 4.483, 0.294], [-4.659, -0.897, 0.294], [-6.212, 1.793, 0.294], [-1.553, -0.897, 0.294], [-3.106, 1.793, 0.294], [-4.659, 4.483, 0.294], [-6.212, -3.586, 2.193], [-1.553, 4.483, 2.193], [-4.659, -0.897, 2.193], [-6.212, 1.793, 2.193], [-1.553, -0.897, 2.193], [-3.106, 1.793, 2.193], [-4.659, 4.483, 2.193], [-4.659, -2.69, 2.781], [-6.212, 0.0, 2.781], [-3.106, 0.0, 2.781], [-4.659, 2.69, 2.781], [0.0, 0.0, 2.781], [-1.553, 2.69, 2.781], [-3.106, 5.38, 2.781], [-4.659, -2.684, 4.688], [-6.217, 0.001, 4.69], [-3.113, 0.003, 4.687], [-4.659, 2.69, 4.684], [0.0, -0.001, 4.692], [-1.554, 2.693, 4.686], [-3.105, 5.377, 4.689], [-6.212, -3.581, 5.258], [-1.553, 4.481, 5.276], [-4.667, -0.891, 5.272], [-6.206, 1.792, 5.267], [-1.562, -0.898, 5.256], [-3.106, 1.798, 5.266], [-4.661, 4.482, 5.262], [-1.572, -0.898, 7.156], [-6.208, -3.582, 7.16], [-4.664, 4.483, 7.164], [-3.101, 1.803, 7.171], [-6.2, 1.795, 7.179], [-4.678, -0.884, 7.186], [-1.555, 4.477, 7.198], [-1.562, 8.065, 7.698], [-4.656, -2.685, 7.742], [-3.119, 0.015, 7.747], [-3.12, 5.379, 7.743], [-1.545, 2.672, 7.771], [-4.644, 2.701, 7.771], [-6.229, 0.014, 7.782], [-1.576, 8.049, 9.576], [-4.654, -2.671, 9.643], [-3.133, 0.016, 9.65], [-3.121, 5.387, 9.644], [-4.626, 2.716, 9.685], [-1.512, 2.642, 9.697], [-6.259, 0.04, 9.738], [-1.573, -0.886, 10.164], [-6.149, -3.642, 10.208], [-6.215, 1.878, 10.228], [-4.681, -0.882, 10.229], [-1.605, 4.448, 10.241], [-4.662, 4.518, 10.335], [-3.102, 1.791, 10.363], [-6.531, 3.377, 12.542], [-2.413, 3.838, 12.749], [-1.611, -0.613, 12.833], [-3.357, 1.404, 12.858], [-4.63, 5.241, 12.812], [-4.824, -0.82, 12.874], [-6.784, -1.458, 16.061], [-3.678, 1.293, 15.908], [-7.577, 2.559, 16.082], [-4.475, 5.27, 16.002], [-2.917, 3.508, 17.311], [-5.99, 0.779, 17.336], [-2.148, -0.538, 17.316], [-5.23, -3.253, 17.372], [-2.117, 5.752, 18.69], [-5.244, 2.995, 18.664], [-1.367, 1.766, 18.666], [-4.414, -1.032, 18.687]]}}, {"contact_face": "(10-10)", "contact_strains_percent": [2.8, 1.7], "area_angstrom2": 66.8, "formula": "Al72N72Pd11Te21", "electron_barrier_eV": 2.29, "hole_barrier_eV": 3.32, "interface_energy_J_per_m2": 2.09, "rough_electron_barrier_at_the_opposite_face_eV": 2.99, "k_mesh": [6, 2, 1], "largest_force_eV_per_angstrom": 0.033, "relaxation_settled": true, "thickest_mixed_layer_angstrom": 0.0, "contact_atoms": 32, "contact_atoms_over_3.6_angstrom_from_the_semiconductors": 20, "structure_from_the_learned_potential": {"lattice_angstrom": [[0.0, 5.38, 0.0], [-12.424, 0.0, 0.0], [-4.395, 0.686, 35.614]], "species": ["Te", "Te", "Pd", "Pd", "Te", "Te", "Te", "Pd", "Te", "Pd", "N", "N", "N", "N", "N", "N", "N", "N", "Al", "Al", "Al", "Al", "Al", "Al", "Al", "Al", "N", "N", "N", "N", "N", "N", "N", "N", "Al", "Al", "Al", "Al", "Al", "Al", "Al", "Al", "N", "N", "N", "N", "N", "N", "N", "N", "Al", "Al", "Al", "Al", "Al", "Al", "Al", "Al", "N", "N", "N", "N", "N", "N", "N", "N", "Al", "Al", "Al", "Al", "Al", "Al", "Al", "Al", "N", "N", "N", "N", "N", "N", "N", "N", "Al", "Al", "Al", "Al", "Al", "Al", "Al", "Al", "N", "N", "N", "N", "N", "N", "N", "N", "Al", "Al", "Al", "Al", "Al", "Al", "Al", "Al", "N", "N", "N", "N", "N", "N", "N", "N", "Al", "Al", "Al", "Al", "Al", "Al", "Al", "Al", "N", "N", "N", "N", "N", "N", "N", "N", "Al", "Al", "Al", "Al", "Al", "Al", "Al", "Al", "N", "N", "N", "N", "N", "N", "N", "N", "Al", "Al", "Al", "Al", "Al", "Al", "Al", "Al", "Pd", "Te", "Te", "Te", "Te", "Te", "Te", "Pd", "Pd", "Pd", "Te", "Te", "Te", "Te", "Te", "Te", "Pd", "Pd", "Pd", "Te", "Te", "Te"], "cartesian_positions_angstrom": [[-7.887, 5.044, -14.546], [-4.315, 5.114, -14.539], [-5.987, 0.097, -12.498], [-1.613, 2.7, -12.465], [-10.692, 2.99, -12.442], [-0.572, 0.043, -12.39], [-7.76, 2.192, -12.341], [-9.134, 5.306, -12.304], [-4.328, 2.622, -12.284], [-3.212, -0.018, -12.229], [-0.057, 0.014, -10.315], [-6.203, 5.366, -10.25], [-10.862, 2.717, -10.29], [-1.55, 2.7, -10.231], [-7.754, 2.641, -10.264], [-4.626, 2.68, -10.21], [-9.344, 0.006, -10.177], [-3.105, 0.005, -10.095], [-7.762, 4.502, -9.733], [-0.024, 1.823, -9.709], [-10.883, 4.515, -9.696], [-4.668, 4.512, -9.651], [-6.185, 1.733, -9.65], [-1.591, 4.455, -9.634], [-9.335, 1.769, -9.65], [-3.045, 1.778, -9.611], [-12.407, 1.788, -7.808], [-7.766, 4.468, -7.807], [-10.896, 4.486, -7.801], [-6.208, 1.792, -7.773], [-9.323, 1.807, -7.775], [-4.668, 4.469, -7.75], [-1.537, 4.48, -7.745], [-3.1, 1.804, -7.728], [-9.32, 5.372, -7.204], [-6.221, 5.367, -7.176], [-3.108, 5.374, -7.169], [-10.875, 2.698, -7.172], [-7.763, 2.694, -7.171], [-1.538, 2.689, -7.16], [-0.001, 0.006, -7.16], [-4.658, 2.689, -7.146], [-9.32, -0.002, -5.298], [-10.872, 2.693, -5.281], [-6.219, 5.378, -5.279], [-7.765, 2.688, -5.279], [-3.107, 5.375, -5.271], [-4.662, 2.686, -5.261], [0.004, 0.005, -5.272], [-1.544, 2.687, -5.27], [-10.868, 4.485, -4.68], [0.003, 1.794, -4.671], [-7.769, 4.482, -4.682], [-9.318, 1.79, -4.686], [-4.662, 4.483, -4.678], [-6.215, 1.789, -4.676], [-1.552, 4.483, -4.678], [-3.103, 1.79, -4.679], [-10.871, 4.483, -2.781], [0.0, 1.793, -2.781], [-7.765, 4.483, -2.781], [-9.318, 1.793, -2.781], [-4.659, 4.483, -2.781], [-6.212, 1.793, -2.781], [-1.553, 4.483, -2.781], [-3.106, 1.793, -2.781], [-9.318, 0.0, -2.193], [-10.871, 2.69, -2.193], [-6.212, 5.38, -2.193], [-7.765, 2.69, -2.193], [-3.106, 5.38, -2.193], [-4.659, 2.69, -2.193], [0.0, 0.0, -2.193], [-1.553, 2.69, -2.193], [-9.318, 0.0, -0.294], [-10.871, 2.69, -0.294], [-6.212, 5.38, -0.294], [-7.765, 2.69, -0.294], [-3.106, 5.38, -0.294], [-4.659, 2.69, -0.294], [0.0, 0.0, -0.294], [-1.553, 2.69, -0.294], [-10.871, 4.483, 0.294], [0.0, 1.793, 0.294], [-7.765, 4.483, 0.294], [-9.318, 1.793, 0.294], [-4.659, 4.483, 0.294], [-6.212, 1.793, 0.294], [-1.553, 4.483, 0.294], [-3.106, 1.793, 0.294], [-10.871, 4.483, 2.193], [0.0, 1.793, 2.193], [-7.765, 4.483, 2.193], [-9.318, 1.793, 2.193], [-4.659, 4.483, 2.193], [-6.212, 1.793, 2.193], [-1.553, 4.483, 2.193], [-3.106, 1.793, 2.193], [-9.318, 0.0, 2.781], [-10.871, 2.69, 2.781], [-6.212, 5.38, 2.781], [-7.765, 2.69, 2.781], [-3.106, 5.38, 2.781], [-4.659, 2.69, 2.781], [0.0, 0.0, 2.781], [-1.553, 2.69, 2.781], [-9.318, -0.004, 4.686], [-10.868, 2.694, 4.698], [-6.213, 5.379, 4.693], [-7.768, 2.695, 4.696], [-3.106, 5.376, 4.684], [-4.657, 2.695, 4.695], [0.0, -0.006, 4.683], [-1.554, 2.694, 4.698], [-10.871, 4.492, 5.27], [0.0, 1.783, 5.247], [-7.768, 4.49, 5.27], [-9.317, 1.783, 5.258], [-4.656, 4.49, 5.269], [-6.212, 1.796, 5.254], [-1.553, 4.492, 5.268], [-3.108, 1.783, 5.255], [0.002, 1.774, 7.149], [-3.106, 1.771, 7.166], [-9.316, 1.769, 7.171], [-6.212, 1.804, 7.164], [-1.552, 4.5, 7.194], [-10.872, 4.498, 7.199], [-4.654, 4.497, 7.195], [-7.769, 4.497, 7.199], [-1.548, 2.685, 7.675], [-10.874, 2.683, 7.682], [-7.775, 2.69, 7.707], [-4.648, 2.69, 7.703], [-6.211, 0.021, 7.749], [-0.001, 0.006, 7.785], [-3.104, 5.376, 7.793], [-9.32, 5.374, 7.797], [-10.88, 2.675, 9.559], [-1.54, 2.676, 9.547], [-7.797, 2.681, 9.61], [-4.626, 2.686, 9.604], [-6.211, 0.063, 9.687], [-0.004, 0.025, 9.786], [-3.108, 5.367, 9.811], [-9.316, 5.361, 9.823], [-6.21, 1.879, 10.187], [-9.352, 1.825, 10.21], [-3.071, 1.831, 10.203], [-12.427, 1.87, 10.215], [-7.71, 4.438, 10.288], [-4.708, 4.441, 10.287], [-1.534, 4.391, 10.32], [-10.901, 4.394, 10.321], [0.006, 3.324, 12.338], [-6.204, 3.508, 12.433], [-2.565, 2.961, 12.62], [-9.851, 2.962, 12.641], [-0.018, 0.318, 14.436], [-4.179, 0.341, 14.684], [-8.174, 0.363, 14.654], [-10.311, 1.861, 15.342], [-2.092, 1.839, 15.439], [-6.181, 1.79, 15.687], [-8.257, 3.295, 16.468], [0.013, 3.364, 16.277], [-4.124, 3.34, 16.464], [-10.349, 0.665, 17.776], [-2.163, 0.553, 17.959], [-6.117, 0.498, 18.212], [-0.022, 1.979, 18.885], [-4.123, 2.025, 19.07], [-8.255, 2.009, 19.0], [-10.38, 3.46, 19.791], [-2.046, 3.506, 19.89], [-6.129, 3.372, 20.321]]}, "structure_relaxed_in_r2scan": {"lattice_angstrom": [[0.0, 5.38, 0.0], [-12.424, 0.0, 0.0], [-4.344, 0.652, 35.557]], "species": ["Te", "Te", "Pd", "Pd", "Te", "Te", "Te", "Pd", "Te", "Pd", "N", "N", "N", "N", "N", "N", "N", "N", "Al", "Al", "Al", "Al", "Al", "Al", "Al", "Al", "N", "N", "N", "N", "N", "N", "N", "N", "Al", "Al", "Al", "Al", "Al", "Al", "Al", "Al", "N", "N", "N", "N", "N", "N", "N", "N", "Al", "Al", "Al", "Al", "Al", "Al", "Al", "Al", "N", "N", "N", "N", "N", "N", "N", "N", "Al", "Al", "Al", "Al", "Al", "Al", "Al", "Al", "N", "N", "N", "N", "N", "N", "N", "N", "Al", "Al", "Al", "Al", "Al", "Al", "Al", "Al", "N", "N", "N", "N", "N", "N", "N", "N", "Al", "Al", "Al", "Al", "Al", "Al", "Al", "Al", "N", "N", "N", "N", "N", "N", "N", "N", "Al", "Al", "Al", "Al", "Al", "Al", "Al", "Al", "N", "N", "N", "N", "N", "N", "N", "N", "Al", "Al", "Al", "Al", "Al", "Al", "Al", "Al", "N", "N", "N", "N", "N", "N", "N", "N", "Al", "Al", "Al", "Al", "Al", "Al", "Al", "Al", "Pd", "Te", "Te", "Te", "Te", "Te", "Te", "Pd", "Pd", "Pd", "Te", "Te", "Te", "Te", "Te", "Te", "Pd", "Pd", "Pd", "Te", "Te", "Te"], "cartesian_positions_angstrom": [[-7.876, 5.042, -14.472], [-4.212, 5.109, -14.498], [-5.883, 0.149, -12.501], [-1.525, 2.774, -12.432], [-10.78, 3.018, -12.444], [-0.526, 0.092, -12.404], [-7.745, 2.196, -12.35], [-9.151, 5.325, -12.249], [-4.41, 2.571, -12.279], [-3.113, 0.084, -12.209], [-0.054, 0.025, -10.304], [-6.203, 5.358, -10.204], [-10.868, 2.722, -10.257], [-1.548, 2.712, -10.188], [-7.752, 2.635, -10.256], [-4.628, 2.676, -10.194], [-9.34, 0.001, -10.125], [-3.107, 0.014, -10.063], [-7.756, 4.494, -9.722], [-0.023, 1.832, -9.696], [-10.886, 4.516, -9.685], [-4.666, 4.512, -9.65], [-6.19, 1.728, -9.643], [-1.588, 4.468, -9.634], [-9.335, 1.774, -9.652], [-3.046, 1.789, -9.608], [-12.41, 1.786, -7.782], [-7.768, 4.462, -7.782], [-10.901, 4.486, -7.778], [-6.208, 1.792, -7.753], [-9.322, 1.81, -7.759], [-4.664, 4.466, -7.734], [-1.535, 4.487, -7.729], [-3.102, 1.807, -7.711], [-9.321, 5.373, -7.212], [-6.22, 5.363, -7.184], [-3.107, 5.376, -7.177], [-10.876, 2.698, -7.172], [-7.763, 2.691, -7.167], [-1.539, 2.693, -7.165], [-0.001, 0.008, -7.154], [-4.658, 2.689, -7.144], [-9.319, -0.002, -5.291], [-10.871, 2.694, -5.272], [-6.218, 5.378, -5.274], [-7.766, 2.687, -5.268], [-3.107, 5.376, -5.266], [-4.662, 2.686, -5.251], [0.003, 0.006, -5.259], [-1.544, 2.688, -5.263], [-10.868, 4.486, -4.684], [0.003, 1.797, -4.676], [-7.768, 4.483, -4.688], [-9.319, 1.789, -4.689], [-4.662, 4.484, -4.684], [-6.214, 1.788, -4.68], [-1.554, 4.484, -4.683], [-3.103, 1.79, -4.684], [-10.871, 4.483, -2.781], [0.0, 1.793, -2.781], [-7.765, 4.483, -2.781], [-9.318, 1.793, -2.781], [-4.659, 4.483, -2.781], [-6.212, 1.793, -2.781], [-1.553, 4.483, -2.781], [-3.106, 1.793, -2.781], [-9.318, 0.0, -2.193], [-10.871, 2.69, -2.193], [-6.212, 5.38, -2.193], [-7.765, 2.69, -2.193], [-3.106, 5.38, -2.193], [-4.659, 2.69, -2.193], [0.0, 0.0, -2.193], [-1.553, 2.69, -2.193], [-9.318, 0.0, -0.294], [-10.871, 2.69, -0.294], [-6.212, 5.38, -0.294], [-7.765, 2.69, -0.294], [-3.106, 5.38, -0.294], [-4.659, 2.69, -0.294], [0.0, 0.0, -0.294], [-1.553, 2.69, -0.294], [-10.871, 4.483, 0.294], [0.0, 1.793, 0.294], [-7.765, 4.483, 0.294], [-9.318, 1.793, 0.294], [-4.659, 4.483, 0.294], [-6.212, 1.793, 0.294], [-1.553, 4.483, 0.294], [-3.106, 1.793, 0.294], [-10.871, 4.483, 2.193], [0.0, 1.793, 2.193], [-7.765, 4.483, 2.193], [-9.318, 1.793, 2.193], [-4.659, 4.483, 2.193], [-6.212, 1.793, 2.193], [-1.553, 4.483, 2.193], [-3.106, 1.793, 2.193], [-9.318, 0.0, 2.781], [-10.871, 2.69, 2.781], [-6.212, 5.38, 2.781], [-7.765, 2.69, 2.781], [-3.106, 5.38, 2.781], [-4.659, 2.69, 2.781], [0.0, 0.0, 2.781], [-1.553, 2.69, 2.781], [-9.32, -0.003, 4.68], [-10.868, 2.695, 4.69], [-6.215, 5.38, 4.687], [-7.769, 2.695, 4.688], [-3.108, 5.377, 4.677], [-4.66, 2.695, 4.687], [-0.0, -0.004, 4.675], [-1.556, 2.695, 4.689], [-10.873, 4.494, 5.279], [-0.0, 1.785, 5.252], [-7.77, 4.49, 5.28], [-9.318, 1.783, 5.266], [-4.658, 4.491, 5.277], [-6.215, 1.796, 5.263], [-1.554, 4.495, 5.275], [-3.11, 1.784, 5.261], [-0.0, 1.777, 7.137], [-3.11, 1.773, 7.156], [-9.321, 1.769, 7.164], [-6.217, 1.802, 7.158], [-1.554, 4.504, 7.185], [-10.876, 4.502, 7.194], [-4.659, 4.498, 7.19], [-7.772, 4.495, 7.197], [-1.548, 2.687, 7.687], [-10.879, 2.685, 7.7], [-7.78, 2.686, 7.729], [-4.652, 2.689, 7.72], [-6.215, 0.022, 7.775], [-0.005, 0.015, 7.809], [-3.107, 5.377, 7.812], [-9.324, 5.373, 7.822], [-10.879, 2.674, 9.552], [-1.545, 2.679, 9.533], [-7.804, 2.674, 9.611], [-4.633, 2.68, 9.598], [-6.214, 0.058, 9.695], [-0.009, 0.039, 9.779], [-3.111, 5.367, 9.792], [-9.324, 5.357, 9.814], [-6.213, 1.877, 10.206], [-9.362, 1.823, 10.226], [-3.068, 1.834, 10.205], [-12.432, 1.89, 10.267], [-7.718, 4.431, 10.312], [-4.703, 4.432, 10.311], [-1.535, 4.392, 10.334], [-10.917, 4.394, 10.338], [-0.002, 3.337, 12.344], [-6.208, 3.504, 12.431], [-2.561, 2.955, 12.595], [-9.883, 2.94, 12.647], [-0.007, 0.269, 14.415], [-4.147, 0.313, 14.671], [-8.079, 0.379, 14.636], [-10.253, 1.791, 15.309], [-2.066, 1.797, 15.427], [-6.115, 1.76, 15.711], [-8.2, 3.212, 16.469], [0.042, 3.321, 16.205], [-4.07, 3.337, 16.452], [-10.327, 0.662, 17.754], [-2.127, 0.542, 17.981], [-6.055, 0.452, 18.238], [-0.002, 1.931, 18.899], [-4.089, 1.987, 19.08], [-8.22, 1.956, 18.982], [-10.364, 3.387, 19.704], [-2.023, 3.465, 19.879], [-6.086, 3.345, 20.283]]}}], "notes_on_the_results": {"notes": ["the search could add or remove atoms at the chemical potentials given, as if from a reservoir, and the interface energy includes what that gained; had the two crystals been their only source, with pure elements left over, the same cells would give 2.04 J/m², or less if those elements reacted in turn"]}, "run_times": ["structure search with the learned potential PET-MAD, 2 runs (157 to 176 atoms): 485 to 524 s each on 16 vCPUs (AMD EPYC).", "r²SCAN relaxation in our DFT code, 2 runs (157 to 176 atoms): 175 to 342 s each on 16 vCPUs (Intel Xeon).", "r²SCAN single point in our DFT code (157 atoms): 509 s on 16 vCPUs (Intel Xeon).", "r²SCAN single point in our DFT code (176 atoms): 143 s on 16 vCPUs (Intel Xeon)."]}